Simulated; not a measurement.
{"formula": "Sc3PtAuIn3", "space_group": "P-6", "property": "orbital make-up of the electronic states", "method": {"name": "r²SCAN, with Löwdin's projections of the states", "program": "our DFT code", "known_error": "In our tests on 61 crystals, our DFT code and VASP agreed within 0.05 eV on a centre and 1 point on a share nine times in ten, but another choice of orbitals often changes a share by 10 to 60% of itself, and typically moves a centre by 0.1 eV, or by 0.3 for an early metal's d and 0.7 for a metal's p."}, "notes": ["Our DFT code projects the states on free atoms' orbitals, made orthogonal by Löwdin's method, and our own script averages over energy, so counts and shares are approximate.", "A shell's centre is the mean energy of the middle 80% of its filled states, over all its element's atoms, and its marks are the means around their 10% and 90% points. Its count includes its share of the bonds, so a formally empty shell has one too.", "Energies are from the Fermi level, and states are counted down to −12 eV, or −17 for Sc 3d, In 5s and In 5p. A shell may have gaps between its marks, so its centre is a mean and needn't be a level. Weight in a distant band can pull a mark far out, and the centre too.", "Densities of states are of both spins, and are converged to about 5%, except beside narrow peaks and in dips. Those at the Fermi level are averaged over about 0.1 eV, so beside a steep edge they take in its tail.", "The rest of the states lies in shells that aren't named, such as most elements' outer s, or in no orbital, as between the atoms. Most metals' empty p shells aren't projected on, so their neighbours' counts and shares take in part of that weight.", "The d shell of Sc is wide enough to take in part of the neighbours' states, so its weight in the filled states and at the Fermi level can be too high.", "These states are calculated without spin–orbit coupling, which would split Au 5d, In 5p and Pt 5d."], "values": {"filled_shells": {"Sc 3d": {"electrons_per_atom": 1.8, "centre_eV": -2.25, "lower_mark_eV": -5.6, "upper_mark_eV": -0.2}, "Pt 5d": {"electrons_per_atom": 8.9, "centre_eV": -3.92, "lower_mark_eV": -4.8, "upper_mark_eV": -2.7}, "Au 5d": {"electrons_per_atom": 9.6, "centre_eV": -5.32, "lower_mark_eV": -6.0, "upper_mark_eV": -4.3}, "In 5s": {"electrons_per_atom": 1.2, "centre_eV": -5.86, "lower_mark_eV": -8.4, "upper_mark_eV": -2.2}, "In 5p": {"electrons_per_atom": 2.4, "centre_eV": -2.83, "lower_mark_eV": -6.7, "upper_mark_eV": -0.6}}, "states_at_the_fermi_level_per_eV_per_atom": 0.53, "mean_states_per_eV_per_atom_in_ranges_from_the_fermi_level": {"−1.5 to 0 eV": 0.54, "−0.3 to 0 eV": 0.58, "0 to 0.3 eV": 0.43, "0 to 1.5 eV": 0.58}, "shares_at_the_fermi_level_percent": {"Sc 3d": 53, "In 5p": 25, "Pt 5d": 3, "In 5s": 3, "Au 5d": 2, "the rest": 14}, "states_at_the_fermi_level_per_eV_per_atom_of_its_element": {"Sc 3d": 0.75, "Pt 5d": 0.14, "Au 5d": 0.067, "In 5s": 0.047, "In 5p": 0.35}}, "structure": {"cell": {"a": 7.512, "c": 3.387}, "sites": [["Sc", "3j", 0.0761, 0.3188, 0], ["Pt", "1b", 0, 0, 0.5], ["Au", "1d", "1/3", "2/3", 0.5], ["In", "3k", 0.4342, 0.3361, 0.5]], "relaxed_in": "r²SCAN", "starting_structure": "a calculated one from the Open Quantum Materials Database"}, "ground_state": {"method": "r²SCAN", "program": "our DFT code", "energy_above_hull_meV_per_atom": 0, "magnetic_order": "none"}, "notes_on_the_results": {"notes": ["Within 1.5 eV of the Fermi level the density of states, per eV and atom and averaged over about 0.1 eV, is highest (0.90) at +1.15 eV. Within 1.5 eV of the Fermi level it is lowest (0.41) at +0.25 eV."]}, "run_times": {"this_property": ["Our DFT code, r²SCAN single point with density of states (8 atoms, 396 k-points, 1,900-point k-mesh for the density of states): 24 s on 16 vCPUs (AMD EPYC)."]}}